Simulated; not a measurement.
{"formula": "Rb2Tl2PbCl6", "space_group": "C2/m", "property": "electric field gradients and quadrupole couplings", "method": {"name": "r²SCAN+rVV10", "program": "dft", "known_error": "In our tests on 74 crystals, 83 quadrupole couplings of various elements lay typically 10% from the measured ones, and within 25% four times in five, though small ones can be far off."}, "notes": ["The gradients are for atoms at rest. Vzz is the tensor's principal value of largest size. A coupling is the size of eQVzz/h, for the isotope's tabulated quadrupole moment Q (Stone, IAEA, INDC(NDS)-0833, 2021). A site's number counts its element's sites in the structure's order.", "Spin–orbit coupling is left out, which can move the gradients at and beside Tl and Pb. In our tests it moved some heavy elements' by next to nothing, and Bi's in Bi₂Se₃ by over half.", "We haven't compared a gradient at Tl and Pb with measurement, so the known error doesn't cover it.", "The remaining notes are on the crystal's structure and ground state.", "Without spin–orbit coupling, the gap in r²SCAN+rVV10 of a halide of Tl or Pb is typically about 10% too narrow.", "With spin–orbit coupling a gap in r²SCAN+rVV10 is usually too narrow, so it needn't be nearer the real one than the gap without."], "values": {"sites": {"Rb": {"Vzz_1e21_V_per_m2": -2.31, "asymmetry": 0.79, "isotope": "87Rb", "quadrupole_coupling_size_MHz": 7.44, "highest_NQR_line_MHz": 4.09}, "Tl": {"Vzz_1e21_V_per_m2": 2.27, "asymmetry": 0.29}, "Pb": {"Vzz_1e21_V_per_m2": -1.48, "asymmetry": 0.54}, "Cl1": {"Vzz_1e21_V_per_m2": 2.04, "asymmetry": 0.56, "Vzz_axis": "towards a neighbouring Pb", "isotope": "35Cl", "quadrupole_coupling_size_MHz": 4.03, "highest_NQR_line_MHz": 2.12}, "Cl2": {"Vzz_1e21_V_per_m2": 5.07, "asymmetry": 0.66, "Vzz_axis": "towards a neighbouring Pb", "isotope": "35Cl", "quadrupole_coupling_size_MHz": 10.0, "highest_NQR_line_MHz": 5.36}}}, "structure": {"cell": {"a": 8.197, "b": 13.264, "c": 7.435, "beta": 110}, "sites": [["Rb", "4g", 0, 0.3446, 0], ["Tl", "4h", 0, 0.1809, 0.5], ["Pb", "2a", 0, 0, 0], ["Cl", "4i", 0.2035, 0, 0.7485], ["Cl", "8j", 0.2243, 0.1563, 0.2286]], "relaxed_in": "r²SCAN+rVV10", "starting_structure": "a calculated one from the Alexandria database"}, "ground_state": {"method": "r²SCAN+rVV10", "program": "dft", "energy_above_hull_meV_per_atom": 58, "magnetic_order": "none"}, "notes_on_the_results": {"notes": ["By Löwdin's projections, Cl1's p orbital along the axis of Vzz holds 1.82 electrons, and the two across it 1.87 each on average; Cl2's p orbital along the axis of Vzz holds 1.77 electrons, and the two across it 1.90 each on average. These counts move charge from anions to cations, so they compare only between sites with like neighbours, and to about 0.03 electron. In our tests an imbalance of under 0.2 electron followed the gradient poorly."]}, "run_times": {"this_property": ["r²SCAN+rVV10 single point with electric field gradients (11 atoms, 5×5×5 k-mesh): 5 s on 16 vCPUs (AMD EPYC).", "r²SCAN+rVV10 single point (11 atoms, 5×5×5 k-mesh): 23 s on 16 vCPUs (Intel Xeon).", "Together these used 7.5 vCPU-minutes."]}}